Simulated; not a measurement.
{"material": "amorphous SiO₂/largely crystalline HfO₂ with an oxide layer of 75% Ti and 25% Ho", "family": "dipole layers between amorphous silica and largely crystalline hafnia", "design": {"dopant": "Ho", "codopant": "Ti", "share": 75}, "added_cations_1e14_per_cm2": {"Ho": 1.81, "Ti": 5.44}, "method": "Learned potentials made this structure. NEP89 quenched the two films, and PET-MAD relaxed them, and then, with every mass set to 25 u, melted the middle of the stack at 5000 K, held it at 3200 K for 4.5 ps, cooled it to 1400 K in 9 ps and then to 100 K, and relaxed it. r²SCAN in our DFT code at 500 eV (PAW, Γ point, dipole correction) then relaxed it for up to 12 steps, towards 0.12 eV/Å. Atoms tagged 0 stayed where the potentials put them, and those tagged 2 moved as one body. The undoped stacks' and crystalline oxides' values were calculated beforehand in our DFT code, with the same PAW files. A threshold shift is the vacuum step of a blank, which is the same stack with a layer of HfO₂, less this stack's. The learned potential is poor for open 4f shells, so it melted Y in place of Ho, and only the DFT relaxation tells the two apart. There Ho is trivalent, with its 4f electrons held in the core, so their levels are left out of the gap.", "check_against_measurements": "This method missed its check: for six elements, differences between mean shifts were 0.32 V off, where 0.25 was allowed and predicting no change gives 0.44. That supports a large change's direction, and not its size. The other quantities are unchecked. No measured shift was compared for Ho. Measured with Ti alone, in other stacks: about +0.25 V for 1 nm of its oxide (Maeng et al., Applied Physics Letters 96, 082905, 2010).", "limits": "There is no silicon channel, gate metal or fixed charge, and the layer was put at the interface by hand. The potentials have no explicit long-range electrostatics. PET-MAD's energies favour large dipoles more than r²SCAN's do, so it probably exaggerates differences between layers. The slab's free faces can set its gap. The melt's height is fixed by an assumed volume for each oxide, which the added thickness mostly repeats.", "note": "This is one small glass. Its step scatters from glass to glass by 0.6 to 1.2 V, depending on the layer, so only the mean of many is a prediction. A state's shares are as our DFT code divides it among the atoms, and another division would give other shares.", "caution": "Some of these results are doubtful; see the notes after them.", "zero_of_the_shifts": "The blank only adds HfO₂ to HfO₂, which should shift nothing, yet its vacuum step lies 0.26 ± 0.05 V from that of the stack with no layer, for an unknown cause. So the zero of these shifts is unsure by about that much, and those from the blank were mostly more negative than the measured ones. This layer's mean shift is negative from the blank and positive from the stack with no layer, so the calculation doesn't show which way it moves a threshold.", "threshold_shift_of_all_cells_V": {"mean": -0.212, "standard_error": 0.063, "cells": 127, "mean_from_the_stack_with_no_layer": 0.057}, "r2SCAN": {"vacuum_step_hafnia_less_silica_eV": -2.921, "slab_gap_eV": 1.989, "highest_filled_state_shares": {"O": 0.96, "Si": 0.03, "Hf": 0.0, "Ti": 0.0, "Ho": 0.01}, "lowest_empty_state_shares": {"O": 0.2, "Si": 0.0, "Hf": 0.05, "Ti": 0.75, "Ho": 0.0}, "threshold_shift_V": 1.569, "largest_force_left_eV_per_angstrom": 0.514, "dopants": {"Ho": {"effective_coordination_number": 5.11, "oxygen_bond_angstrom": 2.222, "share_of_its_oxygens_on_Si": 0.36, "share_of_its_oxygens_on_Hf": 0.73}, "Ti": {"effective_coordination_number": 4.41, "oxygen_bond_angstrom": 1.869, "share_of_its_oxygens_on_Si": 0.1, "share_of_its_oxygens_on_Hf": 0.65}}, "Si_O_Si_bridges": 43, "oxygens_on_one_Si": 10, "O_O_bonds": 0}, "structure_from_the_learned_potentials": {"cell_angstrom": [10.5, 10.5, 29.0], "elements": "O O O O Si O O Si O Si O Si O O O O O Si Si O O Si Si Si O Si O O O Si O O O Si Si O O O Si O Si O O Si O Si O O Si O O O O O Si O O O O O O Si O Si Si O O O Si O O Si O O Hf O O O O O Hf O Hf Hf O O O Hf Hf O Hf Hf O O Hf Hf O O O O O O O O O Hf O O Hf Hf O O O O O O O Hf O O O Hf Hf Hf O Hf Hf O O O Hf O O O Hf O O O Hf O Hf O Hf O O O O Ti O O Ho O O O O Ti Ti Ti Ho O O Ti O O O Ti O", "tags": "11101010110011101010101001111111010100000111000000000001100111001111000111221212221211212222211111112212122121221211212111211122221221122111212211111111111111111111111", "positions_angstrom": [[2.321, 5.412, 11.337], [7.689, 8.318, 9.763], [9.904, 2.25, 12.052], [5.884, 2.443, 5.592], [2.563, 1.89, 13.976], [0.564, 1.267, 5.507], [6.478, 1.348, 13.075], [8.22, 1.629, 8.392], [8.673, 6.01, 9.514], [3.831, 5.31, 10.612], [4.979, 0.571, 7.358], [3.121, 4.092, 7.775], [7.216, 9.823, 14.811], [0.357, 8.774, 10.01], [9.368, 0.784, 17.856], [8.508, 2.124, 5.353], [9.085, 9.073, 11.878], [9.2, 8.319, 5.97], [1.402, 7.965, 9.073], [8.0, 7.351, 5.364], [5.691, 0.876, 9.955], [5.835, 0.018, 8.611], [7.696, 8.42, 11.394], [1.862, 1.843, 8.87], [3.276, 1.653, 5.724], [4.297, 7.829, 9.16], [8.524, 2.192, 9.857], [3.384, 4.896, 9.118], [10.204, 6.035, 11.615], [0.865, 5.44, 10.604], [8.278, 4.253, 11.436], [1.033, 6.389, 9.297], [7.012, 6.582, 7.641], [8.657, 5.791, 11.129], [3.934, 6.487, 6.262], [2.856, 8.406, 9.625], [9.583, 1.3, 7.589], [5.411, 6.386, 5.568], [4.66, 1.943, 6.542], [0.157, 7.94, 5.32], [6.974, 6.236, 6.039], [0.777, 10.437, 12.045], [3.126, 1.956, 9.821], [9.341, 3.16, 10.84], [1.915, 0.639, 7.778], [9.534, 1.0, 5.986], [1.792, 3.168, 7.907], [2.84, 7.321, 5.403], [8.152, 7.243, 8.601], [7.395, 0.229, 8.204], [2.162, 9.77, 5.517], [4.149, 7.168, 7.704], [7.429, 4.682, 5.721], [3.195, 5.057, 6.487], [1.643, 8.293, 5.9], [4.124, 2.142, 13.616], [4.635, 6.734, 10.338], [9.048, 9.944, 5.718], [7.467, 2.858, 7.634], [7.68, 6.839, 11.877], [0.122, 4.025, 10.219], [6.36, 10.246, 13.466], [4.41, 3.12, 7.631], [1.981, 0.748, 6.132], [0.756, 1.464, 11.606], [0.698, 1.509, 9.976], [5.365, 8.999, 8.933], [1.963, 2.151, 12.456], [7.337, 3.072, 6.026], [9.196, 7.953, 7.572], [1.437, 8.235, 7.497], [0.177, 9.02, 11.608], [5.471, 3.334, 18.059], [0.445, 0.613, 19.843], [2.198, 0.524, 23.252], [0.446, 6.922, 23.676], [1.5, 5.809, 17.719], [2.202, 9.77, 21.668], [0.531, 3.341, 19.932], [5.699, 9.778, 21.664], [9.197, 0.525, 23.25], [5.698, 7.251, 21.865], [9.175, 9.972, 19.485], [5.698, 0.527, 23.248], [4.046, 8.604, 19.865], [2.058, 2.854, 15.175], [5.698, 2.001, 21.858], [2.511, 4.612, 16.044], [7.449, 8.364, 22.148], [7.449, 4.482, 23.621], [5.698, 5.777, 23.253], [0.45, 3.11, 22.15], [3.95, 4.481, 23.624], [3.903, 5.874, 19.16], [5.701, 10.076, 16.107], [0.443, 1.932, 18.332], [6.683, 6.182, 19.087], [0.421, 8.59, 20.036], [6.252, 1.665, 15.875], [2.334, 3.395, 17.874], [0.448, 4.48, 23.621], [9.199, 7.246, 21.855], [9.396, 3.336, 17.965], [7.451, 6.924, 23.675], [7.47, 8.619, 19.958], [7.449, 3.114, 22.147], [2.198, 7.243, 21.862], [0.536, 5.955, 20.001], [3.947, 8.362, 22.152], [9.321, 4.568, 19.538], [7.449, 9.732, 23.623], [0.447, 9.73, 23.618], [2.052, 8.327, 18.23], [2.198, 1.993, 21.86], [1.502, 5.585, 14.721], [3.933, 0.626, 19.946], [3.946, 6.923, 23.68], [5.874, 2.854, 14.396], [9.2, 1.996, 21.86], [9.2, 6.16, 18.388], [7.239, 4.318, 14.675], [2.165, 4.792, 19.453], [3.948, 3.113, 22.15], [5.769, 9.922, 19.559], [6.095, 6.848, 14.241], [2.175, 9.918, 19.565], [2.198, 5.773, 23.253], [5.698, 4.529, 21.666], [3.948, 1.673, 23.676], [3.95, 9.731, 23.625], [3.893, 1.994, 18.499], [7.447, 1.674, 23.673], [9.196, 9.774, 21.665], [5.387, 0.649, 17.903], [5.593, 4.649, 19.557], [9.199, 4.523, 21.664], [0.448, 1.671, 23.679], [1.276, 8.36, 15.282], [3.918, 7.628, 17.959], [2.209, 0.837, 18.02], [9.198, 5.776, 23.247], [7.477, 3.602, 19.911], [0.449, 8.359, 22.147], [2.201, 4.522, 21.668], [3.827, 3.392, 20.041], [7.423, 0.642, 19.582], [3.854, 9.124, 16.382], [7.666, 6.094, 14.836], [5.931, 8.634, 17.804], [2.302, 0.352, 14.421], [4.589, 2.091, 11.252], [3.422, 7.611, 13.873], [4.873, 10.019, 14.206], [3.891, 6.34, 16.386], [0.935, 7.996, 12.592], [0.611, 7.079, 14.152], [2.852, 9.151, 14.786], [4.446, 6.323, 14.583], [7.454, 2.131, 17.943], [9.33, 8.498, 18.085], [4.298, 4.447, 14.826], [0.363, 7.209, 18.606], [6.555, 9.278, 12.161], [9.354, 6.673, 14.408], [4.734, 4.263, 11.401], [7.696, 7.386, 18.168], [7.458, 6.748, 16.504]]}, "structure_after_r2SCAN": {"cell_angstrom": [10.5, 10.5, 29.0], "elements": "O O O O Si O O Si O Si O Si O O O O O Si Si O O Si Si Si O Si O O O Si O O O Si Si O O O Si O Si O O Si O Si O O Si O O O O O Si O O O O O O Si O Si Si O O O Si O O Si O O Hf O O O O O Hf O Hf Hf O O O Hf Hf O Hf Hf O O Hf Hf O O O O O O O O O Hf O O Hf Hf O O O O O O O Hf O O O Hf Hf Hf O Hf Hf O O O Hf O O O Hf O O O Hf O Hf O Hf O O O O Ti O O Ho O O O O Ti Ti Ti Ho O O Ti O O O Ti O", "tags": "11101010110011101010101001111111010100000111000000000001100111001111000111221212221211212222211111112212122121221211212111211122221221122111212211111111111111111111111", "positions_angstrom": [[2.384, 5.409, 11.356], [7.736, 8.338, 9.739], [9.934, 2.294, 12.058], [5.884, 2.443, 5.592], [2.714, 2.08, 13.872], [0.564, 1.267, 5.507], [6.618, 1.58, 12.749], [8.22, 1.629, 8.392], [8.718, 6.03, 9.515], [3.874, 5.329, 10.589], [4.979, 0.571, 7.358], [3.121, 4.092, 7.775], [7.474, 10.14, 14.506], [0.408, 8.883, 9.964], [9.732, 1.064, 17.56], [8.508, 2.124, 5.353], [9.186, 9.083, 11.872], [9.2, 8.319, 5.97], [1.439, 8.01, 9.07], [8.0, 7.351, 5.364], [5.709, 0.865, 9.957], [5.835, 0.018, 8.611], [7.799, 8.455, 11.349], [1.862, 1.843, 8.87], [3.276, 1.653, 5.724], [4.32, 7.845, 9.146], [8.547, 2.215, 9.853], [3.384, 4.894, 9.122], [10.253, 6.062, 11.654], [0.919, 5.471, 10.641], [8.311, 4.286, 11.43], [1.075, 6.447, 9.358], [7.012, 6.582, 7.641], [8.719, 5.82, 11.125], [3.934, 6.487, 6.262], [2.894, 8.446, 9.624], [9.583, 1.3, 7.589], [5.411, 6.386, 5.568], [4.66, 1.943, 6.542], [0.157, 7.94, 5.32], [6.974, 6.236, 6.039], [0.844, 10.51, 12.069], [3.127, 1.948, 9.809], [9.37, 3.188, 10.826], [1.915, 0.639, 7.778], [9.534, 1.0, 5.986], [1.792, 3.168, 7.907], [2.84, 7.321, 5.403], [8.152, 7.243, 8.601], [7.395, 0.229, 8.204], [2.162, 9.77, 5.517], [4.149, 7.168, 7.704], [7.429, 4.682, 5.721], [3.195, 5.057, 6.487], [1.643, 8.293, 5.9], [4.258, 2.331, 13.476], [4.664, 6.753, 10.323], [9.048, 9.944, 5.718], [7.467, 2.858, 7.634], [7.755, 6.885, 11.876], [0.165, 4.063, 10.241], [6.546, 10.49, 13.185], [4.41, 3.12, 7.631], [1.981, 0.748, 6.132], [0.795, 1.533, 11.603], [0.703, 1.546, 9.982], [5.406, 8.99, 8.915], [2.012, 2.264, 12.402], [7.337, 3.072, 6.026], [9.196, 7.953, 7.572], [1.437, 8.235, 7.497], [0.266, 9.103, 11.556], [5.877, 3.602, 17.752], [0.794, 0.878, 19.526], [2.566, 0.739, 22.924], [0.813, 7.138, 23.348], [2.063, 6.18, 17.494], [2.569, 9.986, 21.34], [0.911, 3.607, 19.603], [6.066, 9.993, 21.336], [9.565, 0.741, 22.922], [6.066, 7.466, 21.537], [9.538, 10.235, 19.159], [6.066, 0.743, 22.92], [4.369, 8.835, 19.572], [2.256, 3.072, 15.061], [6.066, 2.216, 21.53], [2.842, 4.869, 15.766], [7.817, 8.58, 21.82], [7.816, 4.698, 23.293], [6.066, 5.993, 22.925], [0.817, 3.326, 21.822], [4.317, 4.697, 23.297], [4.428, 6.114, 18.865], [5.992, 10.321, 15.822], [0.794, 2.234, 18.027], [7.626, 6.186, 19.232], [0.757, 8.844, 19.714], [6.453, 1.94, 15.55], [2.744, 3.706, 17.61], [0.816, 4.696, 23.293], [9.566, 7.461, 21.527], [9.706, 3.628, 17.675], [7.819, 7.14, 23.347], [7.813, 8.802, 19.647], [7.817, 3.33, 21.819], [2.566, 7.459, 21.534], [0.878, 6.203, 19.676], [4.315, 8.578, 21.824], [9.567, 4.906, 19.194], [7.816, 9.948, 23.295], [0.814, 9.945, 23.291], [2.383, 8.664, 17.93], [2.566, 2.209, 21.532], [1.668, 5.778, 14.564], [4.3, 0.874, 19.635], [4.314, 7.139, 23.352], [6.075, 3.1, 14.055], [9.567, 2.212, 21.532], [9.732, 6.412, 17.866], [7.412, 4.597, 14.408], [2.573, 5.049, 19.181], [4.315, 3.329, 21.822], [6.098, 10.117, 19.234], [6.397, 7.282, 14.215], [2.532, 10.214, 19.255], [2.566, 5.989, 22.925], [6.065, 4.744, 21.338], [4.315, 1.889, 23.348], [4.317, 9.947, 23.297], [4.287, 2.254, 18.198], [7.815, 1.89, 23.346], [9.564, 9.989, 21.337], [5.761, 0.888, 17.617], [6.056, 4.883, 19.247], [9.567, 4.738, 21.336], [0.816, 1.887, 23.351], [1.573, 8.527, 15.147], [4.2, 7.845, 17.645], [2.576, 1.154, 17.735], [9.566, 5.992, 22.919], [7.829, 3.657, 19.621], [0.817, 8.575, 21.819], [2.568, 4.738, 21.341], [4.251, 3.641, 19.735], [7.776, 0.821, 19.248], [4.154, 9.359, 16.132], [7.847, 6.314, 14.791], [6.217, 8.808, 17.546], [2.499, 0.549, 14.358], [4.636, 2.155, 11.146], [3.703, 7.834, 13.615], [5.087, 10.268, 13.968], [4.231, 6.578, 16.062], [1.099, 8.058, 12.468], [0.771, 7.279, 14.077], [3.111, 9.348, 14.584], [4.775, 6.573, 14.272], [7.815, 2.343, 17.658], [9.599, 8.758, 17.764], [4.522, 4.691, 14.505], [0.779, 7.466, 18.301], [6.667, 9.407, 11.987], [9.52, 6.968, 14.477], [4.841, 4.307, 11.344], [8.128, 7.545, 18.0], [7.492, 6.664, 16.554]]}, "notes_on_the_results": {"known_limit": "Where our DFT code holds a lanthanide's 4f shell in the core, it uses pslibrary's PAW files with an added f projector. That projector was set by agreement with VASP, so a repeat in VASP isn't wholly independent. "}, "run_times": ["melt and quench of 2 cells with the learned potential PET-MAD, 64 runs (167 atoms): 1,998 to 6,622 s each on 4 vCPUs (AMD EPYC, Intel Xeon).", "r²SCAN relaxation in our DFT code, 128 runs (167 atoms): 124 to 1,223 s each on 16 vCPUs (AMD EPYC, Intel Xeon).", "HSE06 single point in our DFT code, 4 runs (167 atoms): 518 to 1,206 s each on 16 vCPUs (AMD EPYC, Intel Xeon)."]}